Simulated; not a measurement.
{"formula": "RbYO2", "space_group": "R-3m", "property": "lattice thermal conductivity", "of": {"temperature_K": 300}, "method": {"name": "the phonons' Boltzmann equation with three-phonon, four-phonon and isotope scattering, and wave-like tunnelling between branches, on forces from r²SCAN", "program": "The DFT code, phono3py 4.13 and FourPhonon 1.3, with our own scripts for the force constants", "known_error": "In our test of r²SCAN near 300 K on 44 crystals that are bonded in three dimensions, it lay typically 13% above single crystals' measured values and 50% above polycrystals', and one in ten was off by a factor of 2."}, "notes": ["The crystal is taken as perfectly ordered, and any mixing of its elements on one kind of site, as in a solid solution, would usually lower the conductivity, and greatly if their masses differ widely.", "The conductivity is a mean over directions, for the perfect lattice as it is at 0 K, whether or not that survives to this temperature.", "The force constants were fitted to the forces in 108 randomly displaced supercells, with Born charges found by perturbation theory with r²SCAN.", "The strongest bonds set the cubic forces' share, which says little of a loosely held atom.", "The carriers' medians are weighted by the heat that each mode carries, and that of the free path needn't be the product of the other two. These medians follow whichever modes still carry the heat, so more scattering can raise them.", "Branches are counted from the lowest at each wavevector.", "The phonons' mesh has 3,969 wavevectors, and a listed mode's share of the heat is that of all its equivalent wavevectors together. The modes nearest Γ also stand for the longer waves that the mesh misses, so their shares, and those of the lowest frequencies, depend on the mesh.", "Tunnelling between branches is in the conductivity, and is left out of the shares of the heat and of the medians.", "The grains' walls are taken to scatter every phonon. The values by axis within one grain include tunnelling.", "Wavevectors q are in the reciprocal axes of the conventional cell.", "The remaining notes are on the crystal's structure and ground state.", "The gap in r²SCAN is typically 20 to 30% too narrow, by our tests."], "values": {"conductivity_W_per_m_K": 7.7, "conductivity_by_axis_W_per_m_K": {"a": 9.2, "b": 9.2, "c": 4.8}, "isotopically_pure_conductivity_W_per_m_K": 7.8, "conductivity_in_100_nm_grains_W_per_m_K": 5.9, "conductivity_by_axis_within_one_100_nm_grain_W_per_m_K": {"a": 7.2, "b": 7.2, "c": 3.2}, "frequency_below_which_heat_is_carried_in_100_nm_grains_cm-1": {"50%": 110, "90%": 277}, "percent_of_heat_by_the_lowest_three_branches_in_100_nm_grains": 45, "lattice_thermal_diffusivity_mm2_per_s": 3.7, "isochoric_heat_capacity_MJ_per_m3_K": 2.11, "heat_carriers": {"median_free_path_nm": 15, "median_speed_km_per_s": 3.0, "median_lifetime_ps": 6.6, "percent_of_heat_capacity_that_carries_half_the_heat": 4.2}, "frequency_below_which_heat_is_carried_cm-1": {"50%": 96, "90%": 221}, "percent_of_heat_by_frequency_cm-1": {"0 to 50": 25, "50 to 100": 29, "100 to 150": 23, "150 to 200": 11, "200 to 250": 5, "250 to 300": 2, "300 to 350": 3, "over 350": 3}, "percent_of_heat_by_branch": {"1": 14, "2": 19, "3": 20, "4": 12, "5": 17, "6": 10, "7 to 12": 8}, "modes_that_carry_the_most_heat": [{"branch": 3, "at": "q = (1/21, 0, 0)", "equivalent_wavevectors": 6, "frequency_cm-1": 32, "speed_km_per_s": 5.8, "lifetime_ps": 50, "percent_of_heat": 3.6}, {"branch": 1, "at": "q = (1/21, 0, 1/3)", "equivalent_wavevectors": 6, "frequency_cm-1": 23, "speed_km_per_s": 3.0, "lifetime_ps": 110, "percent_of_heat": 2.1}, {"branch": 2, "at": "q = (1/21, 0, 0)", "equivalent_wavevectors": 6, "frequency_cm-1": 19, "speed_km_per_s": 3.6, "lifetime_ps": 74, "percent_of_heat": 2.0}, {"branch": 2, "at": "q = (1/21, 0, 1/3)", "equivalent_wavevectors": 6, "frequency_cm-1": 28, "speed_km_per_s": 3.5, "lifetime_ps": 78, "percent_of_heat": 2.0}, {"branch": 2, "at": "q = (0, 1/21, 1/3)", "equivalent_wavevectors": 6, "frequency_cm-1": 28, "speed_km_per_s": 3.5, "lifetime_ps": 70, "percent_of_heat": 1.8}, {"branch": 3, "at": "q = (0, 0, 1/3)", "equivalent_wavevectors": 2, "frequency_cm-1": 31, "speed_km_per_s": 5.5, "lifetime_ps": 48, "percent_of_heat": 1.3}, {"branch": 3, "at": "q = (0, 1/21, 1/3)", "equivalent_wavevectors": 6, "frequency_cm-1": 39, "speed_km_per_s": 4.8, "lifetime_ps": 27, "percent_of_heat": 1.3}, {"branch": 1, "at": "q = (1/21, 1/21, 1/3)", "equivalent_wavevectors": 12, "frequency_cm-1": 35, "speed_km_per_s": 3.2, "lifetime_ps": 30, "percent_of_heat": 1.0}], "heat_capacity_weighted_anharmonic_linewidth_percent_of_frequency": 1.7, "cubic_forces_at_classical_thermal_displacements_percent_of_harmonic": 18, "four_phonon_percent_of_heat_carrying_phonons_scattering": 13, "tunnelling_percent_of_conductivity": 2}, "structure": {"cell": {"a": 3.482, "c": 19.517}, "sites": [["Rb", "3a", 0, 0, 0], ["Y", "3b", 0, 0, 0.5], ["O", "6c", 0, 0, 0.2253]], "relaxed_in": "r²SCAN", "starting_structure": "a calculated one from the Materials Project"}, "ground_state": {"method": "r²SCAN", "program": "dft", "energy_above_hull_meV_per_atom": 0, "magnetic_order": "none"}, "notes_on_the_results": {"notes": ["The conductivity would be 20% higher without four-phonon scattering, and 5% lower in the relaxation-time approximation.", "Our own correction for the longest sound waves, which phono3py's mesh samples poorly, gives 6% of the conductivity.", "By the fitted force constants, the lowest optical mode at Γ is 76 cm⁻¹, moving the atoms mostly perpendicular to c, with 58% of its kinetic energy on Rb and 35% on Y; and the lowest mode of the waves that double the cell, at q = (0, 0, 3/2), is 55 cm⁻¹, moving the atoms mostly perpendicular to c, with 79% of its kinetic energy on Y and 21% on O. A mode can be low because its atoms are heavy, so these shares needn't show which atom is held most loosely.", "A separate calculation of its harmonic spectrum, by frozen waves, found no imaginary mode at its own wavevectors."]}, "run_times": {"this_property": ["Drawing of randomly displaced supercells: 1 s on 4 vCPUs (AMD EPYC).", "r²SCAN single point, 110 runs: from 6 s (16 atoms, 2×2×2 k-mesh) to 22 s (32 atoms, 12 k-points) on 4 vCPUs, summing to 19 min.", "r²SCAN single point, 2 runs (32 atoms, 18 k-points): 9 to 11 s each on 16 vCPUs (AMD EPYC).", "r²SCAN DFPT permittivity and Born charges with their ground state (4 atoms, 196 k-points, further k-points of its own for the field's response): 5 s on 4 vCPUs (Intel Xeon 6975P-C).", "phono3py and FourPhonon, phonon Boltzmann transport with three-phonon scattering and randomly sampled four-phonon processes, after a fit of force constants to given forces (4 atoms, 3,969 three-phonon q-points): 3.6 min on 16 vCPUs (Intel Xeon).", "Together these used 2.3 vCPU-hours."]}}